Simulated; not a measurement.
{"property": "energy of a planar fault", "host": "Ti", "host_structure": "hcp", "fault": "I2 stacking fault on (0 0 0 1)", "series": ["The I2 stacking fault on (0 0 0 1) in hcp crystals", "Planar faults in hcp Ti"], "definition": "The energy is the excess over the perfect crystal, for each unit of the fault's area.", "method": "r²SCAN, with plane waves and PAW, in a periodic cell of 10 atoms with no vacuum, and one fault in its 23 Å. The stacking defines the structure, so none was searched for. The atoms and the cell relaxed along the normal, keeping the threefold symmetry. The plane waves faded out smoothly about a cutoff of 360 eV, with Gaussian smearing of 0.2 eV, and energies are taken to zero width. It was relaxed on 21×21×3 (generalised) k-points, and its energy is on 38×38×5 (generalised). The DFT code's search for lower electronic states ran on each final structure, and included magnetic ones. PBEsol, RPBE and LDA repeated it as single points on r²SCAN's structures, at 330, 330 and 330 eV. The structures were scaled by 0.989 for PBEsol, 1.011 for RPBE and 0.976 for LDA, which brings the pure host to that functional's own volume. There is no spin–orbit coupling, and no vibration or temperature. Neighbours are listed out to 3.51 Å, or to 1.22 times the nearest one's distance if that is more.", "known_errors": "Against measured intrinsic faults in eight fcc metals, three of them from compilations, the median error was 7% (11 mJ/m²) in r²SCAN, 9% in PBEsol and 21% in RPBE. Other stackings weren't checked, nor any hcp metal but Co. Cells half as long again moved 14 faults' energies by 1.2 mJ/m² (0.5%) on average, and at most by 9 (2.5%). A metal's expansion is an estimate, corrected by the finer mesh's stress and a guessed stiffness, and can differ by 0.05 Å from its relaxed structure's.", "fault_energy_mJ_per_m2": {"r2SCAN": 343, "PBEsol": 324, "RPBE": 295, "LDA": 334}, "agreement": "The methods agree on the sign. They span 48, or 15% of their mean size.", "at_the_fault_r2SCAN": {"energy_for_each_cell_of_the_plane_meV": 159.6, "area_of_that_cell_ang2": 7.46, "on_the_coarser_mesh_mJ_per_m2": 343, "expansion_along_the_normal_ang": 0.08, "before_relaxing_mJ_per_m2": 349, "layers_by_cubic_or_hexagonal_stacking": "hhhhcchhhh", "nearest_inequivalent_atoms": [{"element": "Ti", "height_ang": -3.51, "stacking": "hexagonal", "neighbours_ang": "3 Ti at 2.883, 3 Ti at 2.888, 6 Ti at 2.936"}, {"element": "Ti", "height_ang": -1.17, "stacking": "cubic", "neighbours_ang": "3 Ti at 2.888, 3 Ti at 2.895, 6 Ti at 2.936"}]}, "perfect_crystal_r2SCAN": {"space_group": "P6_3/mmc (194)", "unstrained_cell_to_which_the_indices_refer": {"a_ang": 2.936, "b_ang": 2.936, "c_ang": 4.639, "alpha": 90.0, "beta": 90.0, "gamma": 120.0}, "bulk_modulus_at_fixed_shape_and_sites_GPa": 117, "atoms": [{"element": "Ti", "neighbours_ang": "6 Ti at 2.873, 6 Ti at 2.936"}]}, "structure_r2SCAN": {"space_group": "R-3m (166)", "cell_ang": [[2.936, 0.0, 0.0], [1.468, 2.543, 0.0], [-1.468, -0.848, 23.278]], "atoms_ang": ["Ti 0.000 0.000 -0.043", "Ti 2.936 1.695 2.280", "Ti 0.000 0.000 4.593", "Ti 2.936 1.695 6.926", "Ti 0.000 0.000 9.264", "Ti 1.468 0.848 11.611", "Ti 2.936 1.695 13.949", "Ti 1.468 0.848 16.281", "Ti 2.936 1.695 18.594", "Ti 1.468 0.848 20.918"]}, "run_times": ["r²SCAN relaxation of the perfect crystal, in the DFT code (2 atoms): 17 s on 8 vCPUs (AMD EPYC).", "r²SCAN relaxation of a fault, with single points of it and of the perfect crystal, in the DFT code (10 atoms): 127 s on 16 vCPUs (AMD EPYC).", "PBEsol search for the perfect crystal's volume, in the DFT code (2 atoms): 5 s on 8 vCPUs (AMD EPYC).", "PBEsol single points on r²SCAN's structures, in the DFT code (10 atoms): 203 s on 16 vCPUs (Intel Xeon).", "RPBE search for the perfect crystal's volume, in the DFT code (2 atoms): 7 s on 8 vCPUs (AMD EPYC).", "RPBE single points on r²SCAN's structures, in the DFT code (10 atoms): 56 s on 16 vCPUs (AMD EPYC).", "LDA search for the perfect crystal's volume, in the DFT code (2 atoms): 5 s on 8 vCPUs (AMD EPYC).", "LDA single points on r²SCAN's structures, in the DFT code (10 atoms): 48 s on 16 vCPUs (AMD EPYC)."]}